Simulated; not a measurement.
{"formula": "ZrRhP", "space_group": "Pnma", "property": "electron–phonon coupling and superconductivity", "method": {"name": "An attempt at harmonic phonons and their coupling to the electrons by linear response in r²SCAN, without spin–orbit coupling, and then at the isotropic Eliashberg equations, with an assumed μ* of 0.13, the conventional value (arXiv:cond-mat/9604124), which we take at the phonons' root mean square energy", "program": "dft", "known_error": "In our tests on 39 superconductors it gave 0.3 to 5.5 times the measured transition temperature, and typically 1.3 times, on 20 its λ was typically 1.5 times the value inferred from experiment, and a few metals that hardly superconduct, or don't, got transitions of up to 12 K. Those runs had passed the checks that this one failed."}, "notes": ["The DFT code relaxed the crystal again in r²SCAN, where its volume is the same. Linear response gave its harmonic phonons and their coupling to the electrons, on a mesh that stands for a supercell 11 Å wide. The electrons' smearing of 0.4 eV, with which the phonons were calculated, can hide a weak charge-density wave. For the sums over the Fermi surface, the phonons and their coupling were interpolated onto a much denser mesh."], "caution": "Some of these results are doubtful; see the notes after them.", "structure": {"cell": {"a": 6.517, "b": 3.799, "c": 7.407}, "sites": [["Zr", "4c", 0.0267, 0.25, 0.1807], ["Rh", "4c", 0.1436, 0.25, 0.5626], ["P", "4c", 0.2605, 0.25, 0.878]], "relaxed_in": "r²SCAN", "starting_structure": "a calculated one from the Materials Project"}, "values": {"electron_phonon_coupling_lambda": null, "superconducting_temperature_K": null}, "ground_state": {"method": "r²SCAN", "program": "dft", "energy_above_hull_meV_per_atom": 0, "magnetic_order": "none"}, "notes_on_the_results": {"notes": ["No value is given. It is a semimetal or a poor metal, with a plasma energy of 0.9 eV in r²SCAN, whose few carriers depend too much on the functional and the mesh.", "The run's numbers follow all the same. They may be far off.", "Coupling: λ = 0.08, with 0.07 states per eV per atom at r²SCAN's Fermi level. The phonons that couple have a logarithmic mean of 20.9 meV and a root mean square of 24.6 meV, so λ⟨ω²⟩ = 46 meV². That product goes inversely as the mass of the atoms that move, so it weighs light atoms most, and compares the strength of scattering only between crystals of like masses. The highest phonon is 46.8 meV.", "Phonons under 19.9 meV give half of λ. By wavevector, the 12% of the zone that couples most strongly gives half. The three lowest of the 36 branches give 7%. By the atoms that move, Zr gives 0.03, Rh gives 0.03 and P gives 0.02.", "Transition: the isotropic Eliashberg equations give none down to 0.1 K with an assumed repulsion of μ* = 0.13, or even 0.10.", "The coupling makes the electrons 1 + λ = 1.08 times as heavy, and with that their heat capacity over the temperature is γ = 0.52 mJ/(mol K²) per formula unit. The bands alone give a plasma energy of E = 0.9 eV and a Fermi speed of v = 0.26 × 10⁶ m/s, in the mean over directions. With no isotropic transition, no gap, penetration depth or coherence length is given.", "With an eighth of the points on the mesh for the Fermi surface, λ comes out 5% lower. That is usually mostly the coarser mesh's own error, and no error bar. The density of states on the mesh for the Fermi surface is 4% below the converged one, so λ is probably about as much too low. The figure that is given for the states at the Fermi level is the converged one, and not the mesh's. The phonons' own mesh wasn't refined. At q = (0, 0, 0.5), q = (0, 0.5, 0), q = (0, 0.5, 0.5), q = (0.5, 0, 0.5), q = (0.5, 0.5, 0) and q = (0.5, 0.5, 0.5) in the reciprocal axes of the cell that is given, where a distortion would double the primitive cell, the phonons are merely interpolated, so an instability there could be missed.", "The remaining notes are on the crystal's structure and ground state.", "The ground state's bands, in r²SCAN, touch or overlap only slightly, and that functional can close a real gap."]}, "run_times": {"this_property": ["r²SCAN single point, 2 runs (12 atoms): 14 s (54 k-points) and 28 s (500 k-points) on 4 vCPUs (Intel Xeon).", "r²SCAN relaxation (12 atoms, 224 k-points, 2 steps): 11 s on 4 vCPUs (Intel Xeon 6975P-C).", "r²SCAN DFPT electron–phonon coupling with its ground state, Boltzmann resistivity and Eliashberg equations (12 atoms, 324 k-points, 12-point q-mesh, 6,144-point fine k- and q-mesh): 2.0 h on 60 vCPUs (Intel Xeon).", "Together these used 123 vCPU-hours."]}}